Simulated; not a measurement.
{"formula": "SrCuAg", "space_group": "I-4m2", "property": "orbital make-up of the electronic states", "method": {"name": "r²SCAN, with Löwdin's projections of the states", "program": "our DFT code", "known_error": "In our tests on 61 crystals, our DFT code and VASP agreed within 0.05 eV on a centre and 1 point on a share nine times in ten, but another choice of orbitals often changes a share by 10 to 60% of itself, and typically moves a centre by 0.1 eV, or by 0.3 for an early metal's d and 0.7 for a metal's p."}, "notes": ["Our DFT code projects the states on free atoms' orbitals, made orthogonal by Löwdin's method, and our own script averages over energy, so counts and shares are approximate.", "A shell's centre is the mean energy of the middle 80% of its filled states, over all its element's atoms, and its marks are the means around their 10% and 90% points. Its count includes its share of the bonds, so a formally empty shell has one too.", "Energies are from the Fermi level, and states are counted down to −12 eV. A shell may have gaps between its marks, so its centre is a mean and needn't be a level. Weight in a distant band can pull a mark far out, and the centre too.", "Densities of states are of both spins, and are converged to about 5%, except beside narrow peaks and in dips. Those at the Fermi level are averaged over about 0.1 eV, so beside a steep edge they take in its tail.", "The empty d shell of Sr is projected on for the shares, and not for the counts.", "The d shell of Sr is wide enough to take in part of the neighbours' states, so its weight at the Fermi level can be too high."], "caution": "Some of these results are doubtful; see the notes after them.", "values": {"filled_shells": {"Cu 3d": {"electrons_per_atom": 9.9, "centre_eV": -2.72, "lower_mark_eV": -3.5, "upper_mark_eV": -2.2}, "Ag 4d": {"electrons_per_atom": 9.9, "centre_eV": -5.18, "lower_mark_eV": -5.7, "upper_mark_eV": -4.3}}, "states_at_the_fermi_level_per_eV_per_atom": 0.4, "mean_states_per_eV_per_atom_in_ranges_from_the_fermi_level": {"−1.5 to 0 eV": 0.31, "−0.3 to 0 eV": 0.32, "0 to 0.3 eV": 0.5, "0 to 1.5 eV": 0.59}, "shares_at_the_fermi_level_percent": {"Sr 4d": 43, "Cu 3d": 5, "Ag 4d": 2, "the rest": 49}, "states_at_the_fermi_level_per_eV_per_atom_of_its_element": {"Sr 4d": 0.52, "Cu 3d": 0.064, "Ag 4d": 0.03}}, "structure": {"cell": {"a": 4.335, "c": 15.768}, "sites": [["Sr", "2a", 0, 0, 0], ["Sr", "2c", 0, 0.5, 0.25], ["Cu", "4e", 0, 0, 0.4246], ["Ag", "4f", 0, 0.5, 0.6627]], "relaxed_in": "r²SCAN", "starting_structure": "a calculated one from the Alexandria database"}, "ground_state": {"method": "r²SCAN", "program": "our DFT code", "energy_above_hull_meV_per_atom": 64, "magnetic_order": "none"}, "notes_on_the_results": {"notes": ["Within 1.5 eV of the Fermi level the density of states, per eV and atom and averaged over about 0.1 eV, is highest (0.81) at the upper end of that range. Within 1.5 eV of the Fermi level it is lowest (0.19) at −1.25 eV.", "The rest of the states lies in shells that aren't named, such as most elements' outer s, or in no orbital, as between the atoms. At the Fermi level it is so large that the named shells are a poor description. Most metals' empty p shells aren't projected on, so their neighbours' counts and shares take in part of that weight."]}, "run_times": {"this_property": ["Our DFT code, r²SCAN single point with density of states, 2 runs (6 atoms, 9×9×9 k-mesh, 16×16×16 k-mesh for the density of states): 62 to 67 s each on 16 vCPUs (Intel Xeon).", "Of these, the runs added for the analysis of the shells (methods run: r²SCAN) used 17 vCPU-minutes.", "Of these, the runs added for the analysis of the Fermi level (methods run: r²SCAN) used 18 vCPU-minutes.", "A calculation may also rest on runs that weren't added for it."]}}